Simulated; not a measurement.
{"formula": "Rb2NpO2Br4", "space_group": "C2/m", "property": "band gap", "method": {"name": "HSE06, without phonons or spin–orbit coupling", "program": "dft", "known_error": "We have no test on such magnets, and in our tests on four magnetic dioxides of actinides HSE06 missed the measured gap by 0.3 eV on average."}, "notes": ["Whether the gap is direct is judged in the zone of the magnetic cell, which is twice as large as the crystal's primitive cell and folds its bands.", "Spin–orbit coupling, which is left out, splits a partly filled f shell, and may change this gap markedly.", "The remaining notes are on the crystal's structure and ground state.", "A partly filled 5f shell has several states in r²SCAN, and a calculation can end in one that is up to 0.1 eV per atom above the lowest, with another gap and another ranking of the magnetic orders.", "The ground state's moments on neptunium are the spins alone, without the orbital moments that spin–orbit coupling brings. The real moments on neptunium, and their order, may be quite different, or they may vanish.", "r²SCAN puts the filled 5f levels of neptunium too high and the empty ones too low, so the real gap may be much wider than r²SCAN's, as it was by 1.5 to 2 eV in our tests of three dioxides.", "r²SCAN+rVV10 can choose the wrong magnetic order, or give one to a crystal that really has none."], "structure": {"cell": {"a": 11.843, "b": 7.783, "c": 5.893, "beta": 97.5}, "sites": [["Rb", "4i", 0.3465, 0, 0.2091], ["Np", "2a", 0, 0, 0], ["O", "4i", 0.1186, 0, 0.8498], ["Br", "8j", 0.1102, 0.2582, 0.2782]], "relaxed_in": "r²SCAN+rVV10", "starting_structure": "a calculated one, made by putting other elements into a structure from the Materials Project or the Crystallography Open Database and relaxing it with the learned potential PET-OMat"}, "values": {"band_gap_eV": 2.73, "gap_type": "direct", "least_direct_gap_eV": 2.73, "band_gap_with_spin_orbit_eV": null, "sizes_of_the_largest_moments_within_atomic_spheres_μB": {"Np": 0.82}}, "ground_state": {"method": "r²SCAN+rVV10", "program": "dft", "energy_above_hull_meV_per_atom": 9, "band_gap_eV": 1.33, "band_gap_with_spin_orbit_eV": 0.97, "magnetic_order": "antiferromagnetic"}, "notes_on_the_results": {"notes": ["HSE06 with spin–orbit coupling isn't set up here for magnets. The change that the coupling makes in r²SCAN+rVV10 would leave a gap of 2.37 eV, but what it does to this partly filled shell there needn't hold in HSE06.", "The remaining notes are on the crystal's structure and ground state.", "The crystal lies 9 meV per atom above another structure of this formula, one built by analogy with a form of Cs₂UO₂Br₄, in space group P2_1/c."]}, "run_times": {"this_property": ["HSE06 single point with band energies, 2 runs (18 atoms, 18 k-points, bands at 6 k-points, spin-polarised): 5.5 to 6.8 min each on 32 vCPUs (Intel Xeon).", "PBEsol+U single point, 2 runs (18 atoms, 6 k-points, spin-polarised): 18 to 20 s each on 4 vCPUs (Intel Xeon).", "PBEsol+U search for the lowest filling of the orbitals (18 atoms, 6 k-points, spin-polarised, light settings): 76 s on 4 vCPUs (Intel Xeon).", "Together these used 6.7 vCPU-hours."]}}